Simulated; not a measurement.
{"material": "amorphous Hf₇₆Si₁₇Al₇ oxynitride with 50% N", "nominal_atomic_percent": {"Al": 2.72, "Hf": 29.55, "N": 30.56, "O": 30.56, "Si": 6.61}, "how_its_cells_were_made": "The learned potential PET-MAD-S 1.6 cooled 6 melts of about 98 atoms (starting temperature 4400 to 4500 K) at 97 to 99 K/ps, with its pressure corrected to DFT's, to 45% of their starting temperature, and then to 300 K in a few ps. VASP, in r²SCAN+rVV10 without spin, then relaxed each glass's atoms and volume at 0 K. Springs kept the hot anions from pairing. So fast a quench leaves more disorder than a real glass has, and the composition may really crystallise or unmix.", "cell": "Number 4 of 6. One cell's values scatter about the glass's.", "atoms_in_the_cell": {"Al": 2, "Hf": 29, "N": 30, "O": 30, "Si": 7}, "structure": {"method": "A learned potential's quench, last relaxed in r²SCAN+rVV10 by our DFT code.", "cubic_cell_side_angstrom": 10.756, "positions_angstrom": {"Al": [[3.16, 3.49, 9.48], [8.4, 7.57, 2.08]], "Hf": [[8.59, 8.46, 7.63], [1.5, 10.11, 2.72], [3.42, 1.85, 3.99], [6.36, 1.73, 1.89], [6.53, 6.7, 4.67], [3.99, 0.62, 0.25], [9.28, 4.03, 1.44], [2.41, 9.23, 8.53], [7.67, 5.86, 10.18], [1.48, 4.05, 6.46], [8.96, 0.26, 2.94], [10.65, 8.84, 0.19], [0.76, 10.65, 5.85], [2.81, 7.38, 2.72], [0.79, 1.7, 0.87], [7.71, 10.3, 10.29], [0.89, 7.29, 5.59], [6.65, 2.9, 9.12], [7.07, 3.42, 4.65], [3.86, 5.52, 5.18], [5.9, 10.47, 7.74], [5.61, 9.17, 2.54], [10.65, 2.41, 4.16], [5.11, 8.45, 10.02], [4.9, 5.66, 8.2], [3.6, 9.15, 5.0], [1.88, 4.39, 2.91], [1.81, 6.21, 8.69], [8.68, 4.87, 7.15]], "N": [[3.38, 5.4, 1.91], [2.83, 3.67, 4.73], [10.46, 4.4, 3.15], [5.76, 9.86, 0.62], [1.95, 6.04, 4.25], [10.19, 8.95, 6.12], [7.76, 7.94, 5.79], [3.13, 5.21, 7.14], [8.1, 5.17, 4.99], [5.01, 10.25, 5.8], [7.36, 0.21, 6.25], [8.76, 6.01, 1.16], [4.38, 7.39, 4.26], [1.76, 2.19, 2.74], [7.7, 2.99, 6.87], [0.29, 3.8, 0.33], [9.53, 9.85, 9.2], [0.59, 5.96, 7.13], [7.0, 0.91, 8.93], [6.75, 10.73, 3.35], [10.03, 6.88, 4.4], [3.58, 9.51, 2.85], [8.68, 1.87, 4.61], [10.61, 1.66, 9.67], [1.15, 7.98, 9.52], [4.13, 10.19, 9.18], [6.76, 7.51, 2.82], [0.0, 0.26, 4.02], [6.75, 8.87, 8.76], [5.61, 6.22, 10.37]], "O": [[9.76, 0.93, 7.11], [5.57, 1.89, 4.67], [4.73, 3.5, 8.66], [1.56, 3.67, 8.62], [1.11, 10.71, 8.02], [2.14, 10.73, 0.72], [0.97, 2.06, 5.93], [4.39, 1.42, 2.22], [9.05, 8.94, 3.34], [3.22, 5.21, 10.03], [3.79, 7.61, 0.75], [2.26, 8.8, 6.58], [5.46, 6.33, 6.48], [6.92, 4.94, 8.33], [10.3, 4.17, 5.62], [5.59, 2.13, 0.07], [8.68, 8.63, 0.65], [2.55, 0.28, 4.83], [1.12, 8.28, 1.74], [8.72, 6.68, 8.52], [2.79, 2.21, 10.55], [7.96, 0.77, 1.11], [1.6, 8.71, 4.22], [9.88, 2.06, 2.14], [7.83, 3.85, 10.53], [5.55, 4.72, 4.42], [7.36, 3.28, 2.59], [10.56, 10.55, 1.37], [9.79, 4.04, 8.54], [3.68, 7.45, 8.62]], "Si": [[6.24, 0.33, 4.97], [0.1, 3.31, 9.48], [9.72, 5.25, 4.41], [10.36, 0.43, 8.58], [4.11, 5.99, 0.51], [8.41, 1.52, 6.31], [9.17, 8.28, 4.88]]}}, "density": {"method": "The volume that VASP's r²SCAN+rVV10 gave after the learned potential's quench.", "known_error": "It was 4% from the measured density (root mean square) in 45 oxide glasses and dense films.", "g_per_cm3": 8.44}, "thermal_conductivity": {"method": "Calculated by the harmonic theory of Allen and Feldman, in r²SCAN+rVV10 without spin, by our plane-wave PAW DFT code. That relaxed the cell's atoms again at its volume, to 0.003 eV/Å, and found its force constants by perturbation theory, at 500 eV and Γ. They were interpolated to 4×4×4 wavevectors, with the long-ranged forces of the Born charges. A mode's diffusivity sums its couplings to the others by the heat flux, and we gave that sum's delta function a Gaussian's standard deviation of 1.3 meV, which is four spacings of the lower half of the modes. The modes have Bose–Einstein statistics, and the structure is frozen at every temperature. Anharmonicity, the long free paths of sound waves, any electrons' heat and a film's interfaces are left out.", "known_error": "It usually reads low, and it failed its check on films. For about 55 bulk oxide glasses at room temperature, it gave a median 0.8 of the measured value, and 0.65 to 1.1 for eight in ten. About a quarter of those were measured as diffusivities, which we multiplied by our own heat capacities. For 19 oxide and nitride films the median was 0.8 too, but that range was 0.5 to 1.6, and it predicted the changes between one laboratory's films no better than assuming none. In–Zn and In–Ga–Zn oxides read 0.45 to 0.75, and no oxide of Hf or Zr could be checked. Other temperatures are nearly unchecked, and the cold values can be much lower still, as Si₃N₄'s was at 100 K.", "at_300_k_w_per_m_k": 0.735, "along_x_y_and_z_at_300_k_w_per_m_k": [0.726, 0.722, 0.758], "by_temperature_w_per_m_k": {"100 K": 0.346, "150 K": 0.48, "200 K": 0.589, "250 K": 0.673, "300 K": 0.735, "400 K": 0.816, "500 K": 0.863, "600 K": 0.892}}, "dielectric_response": {"method": "Perturbation theory in r²SCAN+rVV10 by our DFT code, on a shifted 2×2×2 mesh, with the ions' part from the harmonic modes at Γ. One soft mode can dominate that part in a cell.", "known_error": "These weren't themselves checked against measurements. In 356 oxide cells both constants were a median 2% above those of a method in VASP, whose static constant erred by about 25% against measured oxides. That one was 1.6 to 1.8 times too high for five of nine films with much La or Zr, and only 0.4 to 0.6 of the four highest measured constants, those of Nb₂O₅, SrTa₂O₆, LaLuO₃ and a bismuth borate.", "electronic_dielectric_constant": 5.33, "static_dielectric_constant": 19.6, "mean_born_charges_e": {"Al": 3.12, "Hf": 4.78, "N": -3.05, "O": -2.57, "Si": 3.37}}, "run_times": ["r²SCAN+rVV10 relaxation, perturbation theory with a field and Allen–Feldman sums in our DFT code (98 atoms): 590 s on 16 vCPUs (AMD EPYC)."]}